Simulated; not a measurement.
{"formula": "Y5Ge3", "space_group": "P6_3/mcm", "property": "electric field gradients and quadrupole couplings", "method": {"name": "r²SCAN", "program": "dft", "known_error": "In our tests on 74 crystals, 83 quadrupole couplings of various elements lay typically 10% from the measured ones, and within 25% four times in five, though small ones can be far off."}, "notes": ["The gradients are for atoms at rest. Vzz is the tensor's principal value of largest size. A coupling is the size of eQVzz/h, for the isotope's tabulated quadrupole moment Q (Stone, IAEA, INDC(NDS)-0833, 2021). A site's number counts its element's sites in the structure's order."], "caution": "Some of these results are doubtful; see the notes after them.", "values": {"sites": {"Y1": {"Vzz_1e21_V_per_m2": 0.43, "asymmetry": 0.0}, "Y2": {"Vzz_1e21_V_per_m2": -6.14, "asymmetry": 0.66}, "Ge": {"Vzz_1e21_V_per_m2": 7.63, "asymmetry": 0.08, "Vzz_axis": "along c", "isotope": "73Ge", "quadrupole_coupling_size_MHz": 36.2, "highest_NQR_line_MHz": 6.03}}}, "structure": {"cell": {"a": 8.496, "c": 6.442}, "sites": [["Y", "4d", "1/3", "2/3", 0], ["Y", "6g", 0.2429, 0, 0.25], ["Ge", "6g", 0.6069, 0, 0.25]], "relaxed_in": "r²SCAN", "starting_structure": "a calculated one from the Materials Project"}, "ground_state": {"method": "r²SCAN", "program": "dft", "energy_above_hull_meV_per_atom": 0, "magnetic_order": "none"}, "notes_on_the_results": {"notes": ["By Löwdin's projections, Ge's p orbital along the axis of Vzz holds 1.06 electrons, and the two across it 1.15 each on average. These counts move charge from anions to cations, so they compare only between sites with like neighbours, and to about 0.03 electron. So small an imbalance says little about the gradient.", "At Y1 and Y2, a coarser mesh of k-points may change the gradient by up to a quarter, or by 0.04 × 10²¹ V/m² where it is small."]}, "run_times": {"this_property": ["r²SCAN single point with electric field gradients (16 atoms, 640 k-points): 13 s on 16 vCPUs (Intel Xeon).", "r²SCAN single point with electric field gradients (16 atoms, 288 k-points): 29 s on 4 vCPUs (Intel Xeon).", "r²SCAN single point (16 atoms, 288 k-points): 49 s on 4 vCPUs (Intel Xeon).", "Together these used 8.7 vCPU-minutes."]}}